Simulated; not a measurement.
{"formula": "Bi2MnSbO8", "space_group": "Cmmm", "property": "plasma frequency and Fermi velocity", "method": {"name": "r²SCAN+U (U = 1.7 eV on Mn)", "program": "The DFT code and BoltzTraP2 26.3.1", "known_error": "In our tests on 28 metals, its plasma frequencies missed the measured ones by 13% in the median and were mostly too high, most of all in the magnets Fe and FeSn, at 1.7 and 2.6 times the measured."}, "notes": ["BoltzTraP2 interpolated the bands from 128 irreducible k-points. The sums over the Fermi surface are at 300 K, without spin–orbit coupling. The plasma frequency is Drude's, unscreened. All electrons are taken to have one mean free path λ, which isn't calculated. Correlations that make electrons heavier are left out.", "These figures depend on the U, and this method can leave a real Mott insulator metallic.", "These are the figures of the magnetic order that is given, and can change much with that order.", "The remaining notes are on the crystal's structure and ground state.", "r²SCAN+U can choose the wrong magnetic order, or give one to a crystal that really has none."], "caution": "The crystal's structure or ground state is in some doubt; see the notes after the results.", "structure": {"cell": {"a": 6.778, "b": 6.911, "c": 6.72}, "sites": [["Bi", "4k", 0, 0, 0.2461], ["Mn", "2b", 0.5, 0, 0], ["Sb", "2c", 0.5, 0, 0.5], ["O", "4g", 0.2146, 0, 0], ["O", "4h", 0.2066, 0, 0.5], ["O", "8n", 0, 0.3182, 0.266]], "relaxed_in": "r²SCAN+U (U = 1.7 eV on Mn)", "starting_structure": "a calculated one from the Alexandria database"}, "values": {"plasma_frequency_eV": 2.29, "rms_fermi_velocity_1e5_m_per_s": 3.71, "resistivity_times_mean_free_path_1e-16_ohm_m2": 37.4, "lowest_plasma_frequency_eV": 1.55, "highest_plasma_frequency_eV": 3.15, "resistivity_times_mean_free_path_along_best_axis_1e-16_ohm_m2": 20.0, "resistivity_times_mean_free_path_along_worst_axis_1e-16_ohm_m2": 80.2}, "ground_state": {"method": "r²SCAN+U", "program": "dft", "energy_above_hull_meV_per_atom": 156, "magnetic_order": "antiferromagnetic", "kind_of_order_is_decided_in_this_method": false}, "notes_on_the_results": {"notes": ["The plasma frequency is 3.15 eV along b, 1.83 along c and 1.55 along a, with a root mean square of 2.29. On their own k-mesh, these sums have 0.19 states per eV and atom at the Fermi level.", "The resistivity times λ is 20.0 × 10⁻¹⁶ Ω m² along b, 56.7 along c and 80.2 along a, with a harmonic mean of 37.4.", "The remaining notes are on the crystal's structure and ground state.", "The crystal comes out as a metal with its U, which suits insulators: a U favours moments, and an order of charges or orbitals that would open a gap can be missed."]}, "run_times": {"this_property": ["r²SCAN+U single point with band energies, 3 runs (24 atoms, 300 k-points, spin-polarised): from 39 s (bands at 54 k-points) to 73 s (bands at 320 k-points) on 16 vCPUs (AMD EPYC), summing to 2.6 min.", "BoltzTraP2, band interpolation and Boltzmann transport, 2 runs (24 atoms, 8 bands): 2 s (54 irreducible k-points) and 2 s (128 irreducible k-points) on 4 vCPUs (Intel Xeon).", "Together these used 42 vCPU-minutes."]}}